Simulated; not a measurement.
{"formula": "CaIn2O4", "space_group": "Fd-3m", "property": "band gap's change with temperature", "method": {"name": "the non-adiabatic theory of Allen, Heine and Cardona, with r²SCAN's electrons and harmonic phonons from displaced atoms in a supercell, and a learned potential's thermal expansion", "program": "VASP 6.6.1, with our DFT code for the Born charges, the electronic permittivity and the expansion's effect on the gap; UPET 0.3.1 for the learned potentials; phonopy 4.13.0 to test the phonons; and our own scripts for the force constants, the longest polar waves, Fröhlich's estimate and the expansion", "known_error": "In our tests on tetrahedral group IV, III–V and II–VI semiconductors, 12 slopes near 300 K were typically 12% off measurement, mostly too gentle, and 15 zero-point shifts 40% off (most against the values in Miglio et al., arXiv:2011.12765), mostly too large in size, but other crystals may err far more: in LiH the method missed nearly all of the gap's measured fall from 0 to 300 K."}, "notes": ["Each shift, and each change of the cell, is from the static crystal, whose atoms are at rest. A band edge's shift is positive upward in energy. The edges' wave vectors are the ground state's, and a real or warm crystal may order its valleys otherwise. Excitons, spin–orbit coupling and the phonons' anharmonicity are left out.", "The thermal expansion is by the quasi-harmonic approximation to first order, in the learned potential PET-OMAD, on a structure that the potential relaxed and DFT didn't. Its strains are put on the cell that is given, and DFT gives their effect on the gap.", "Such potentials' expansions are typically 10 to 20% off measurement, and sometimes far more.", "The phonons were calculated in one supercell, of 56 atoms and with one wave vector for its electrons, and interpolated to a mesh of 12×12×12, with a correction for longer polar waves.", "A broadening of the levels by 20 meV leaves the polar phonons' part of the slope unsure by about 20%, and usually too steep.", "Fröhlich's binding, αħω, is what the field of the polar phonons alone would give a carrier at its band edge, and is only for comparison. Its mass is the square of the mean of √m over directions and over the edge's bands, a polar phonon's energy from the edge.", "The gap at 300 K is the ground state's gap plus the shift, so it has that gap's error.", "The remaining notes are on the crystal's structure and ground state.", "The gap in r²SCAN is typically 20 to 30% too narrow, by our tests."], "caution": "Some of these results are doubtful; see the notes after them.", "structure": {"origin_choice": 2, "cell": {"a": 9.28}, "sites": [["Ca", "8a", 0.125, 0.125, 0.125], ["In", "16d", 0.5, 0.5, 0.5], ["O", "32e", 0.264, 0.264, 0.264]], "relaxed_in": "r²SCAN", "starting_structure": "a calculated one from the Materials Project"}, "values": {"slope_at_300_K_meV_per_K": -0.66, "zero_point_shift_meV": -396, "shift_at_300_K_meV": -497, "change_from_0_to_300_K_meV": -101, "band_gap_at_300_K_in_r²SCAN_eV": 2.15, "by_vibrations_at_a_fixed_lattice": {"slope_at_300_K_meV_per_K": -0.55, "zero_point_shift_meV": -357, "shift_at_300_K_meV": -441}, "by_thermal_expansion": {"slope_at_300_K_meV_per_K": -0.11, "zero_point_shift_meV": -38, "shift_at_300_K_meV": -56}, "valence_edge_at_a_fixed_lattice": {"at": "Γ", "slope_at_300_K_meV_per_K": 0.3, "zero_point_shift_meV": 237, "shift_at_300_K_meV": 283}, "conduction_edge_at_a_fixed_lattice": {"at": "Γ", "slope_at_300_K_meV_per_K": -0.24, "zero_point_shift_meV": -121, "shift_at_300_K_meV": -158}, "frohlich_coupling": {"hole": 4.2, "electron": 1.3}, "frohlich_binding_meV": {"hole": 292, "electron": 88}, "frohlich_mass_m_e": {"hole": 3.5, "electron": 0.32}, "mean_electronic_permittivity": 3.7, "mean_static_permittivity": 9.2, "mean_polar_phonon_meV": 69, "mean_phonon_meV": 39, "rms_displacement_along_one_axis_pm": {"O": {"0 K": 5.5, "300 K": 8.1}, "Ca": {"0 K": 4.6, "300 K": 8.1}, "In": {"0 K": 3.3, "300 K": 7.1}}, "volume_change_in_a_learned_potential_percent": {"0 K": 0.73, "300 K": 1.07}}, "measured": ["Measured on CaIn2O4 (Pnma): band gap 3.2 eV (powder, approximate, RuO2-loaded photocatalyst).", "Measured on CaIn2O4 (orthorhombic, Pnma): band gap 3.88 eV (powder, diffuse reflectance)."], "ground_state": {"method": "r²SCAN", "program": "our DFT code", "energy_above_hull_meV_per_atom": 16, "band_gap_eV": 2.64, "magnetic_order": "none"}, "notes_on_the_results": {"notes": ["A second learned potential, PET-MAD, gives its own expansion, likewise of a structure that it relaxed, which moves the gap by −36 meV at 0 K and −51 meV at 300 K, with a slope of −0.101 meV/K.", "Halving that mesh moves the shifts at 0 and 300 K by 26 and 17 meV, and the slope by 0.08 meV/K.", "Another valley lies close to the valence edge, and may shift differently.", "In VASP's runs for the vibrations, the gap between the wave vectors of the ground state's edges is 2.65 eV before any shift.", "The remaining notes are on the crystal's structure and ground state.", "The crystal lies 16 meV per atom above another structure of this formula, one built by analogy with a form of SrIn₂O₄, in space group Pnma."]}, "run_times": {"this_property": ["Our DFT code, r²SCAN single point, 8 runs (14 atoms): from 6 s (4×4×4 k-mesh) to 9 s (6×6×6 k-mesh) on 4 vCPUs (AMD EPYC), summing to 62 s.", "Our DFT code, r²SCAN DFPT permittivity and Born charges with their ground state (14 atoms, 4×4×4 k-mesh, further k-points of its own for the field's response): 9 s on 16 vCPUs (AMD EPYC).", "The learned potential PET-OMAD, relaxation, and quasi-harmonic phonons in supercells (14-atom unit cell): 88 s on 4 vCPUs (AMD EPYC).", "Our DFT code, r²SCAN single point with band energies, 7 runs (14 atoms, 4×4×4 k-mesh, bands at 22 k-points): 8 to 22 s each on 4 vCPUs, summing to 77 s.", "The learned potential PET-MAD, relaxation, and quasi-harmonic phonons in supercells (14-atom unit cell): 73 s on 4 vCPUs (AMD EPYC).", "Our DFT code, r²SCAN single point with band energies, 3 runs (14 atoms, 4×4×4 k-mesh, bands at 10 k-points): 7 to 9 s each on 4 vCPUs (AMD EPYC), summing to 24 s."]}}